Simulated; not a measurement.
{"formula": "Ag2HgSiTe4", "space_group": "I-42m", "property": "band gap under pressure", "method": {"name": "r²SCAN+rVV10, from cells of slightly less and more volume with the shape and atoms relaxed, at 0 K", "program": "dft", "known_error": "In our tests of r²SCAN on nine mostly stiff crystals without moments, the gap's dE/d ln V was on average 1.0 eV from the measured one and its dE/dP 7 meV per GPa, though a soft crystal's error per GPa can be many times that."}, "notes": ["The remaining notes are on the crystal's structure and ground state.", "r²SCAN+rVV10 puts Cu's and Ag's filled d levels too high, so such a compound's gap is typically 0.6 to 1.1 eV too narrow, and can close.", "With spin–orbit coupling a gap in r²SCAN+rVV10 is usually too narrow, so it needn't be nearer the real one than the gap without."], "caution": "Some of these results are doubtful; see the notes after them.", "values": {"gap_slope_with_pressure_meV_per_GPa": 47.0, "gap_slope_with_log_volume_eV": -2.25, "least_direct_gap_slope_with_log_volume_eV": -2.25, "hydrostatic_bulk_modulus_GPa": 47.9}, "structure": {"cell": {"a": 6.278, "c": 12.58}, "sites": [["Ag", "4d", 0, 0.5, 0.25], ["Hg", "2a", 0, 0, 0], ["Si", "2b", 0, 0, 0.5], ["Te", "8i", 0.2271, 0.2271, 0.378]], "relaxed_in": "r²SCAN+rVV10", "starting_structure": "a calculated one, made by putting other elements into a structure from the Materials Project or the Crystallography Open Database and relaxing it with the learned potential PET-OMat"}, "ground_state": {"method": "r²SCAN+rVV10", "program": "dft", "energy_above_hull_meV_per_atom": 15, "band_gap_eV": 0.23, "band_gap_with_spin_orbit_eV": 0.0, "magnetic_order": "none"}, "notes_on_the_results": {"notes": ["With 1% less and more volume (steps of 0.01 in ln V), and the shape and atoms relaxed, the pressure changes by +0.49 and −0.47 GPa, which is a bulk modulus of 47.9 GPa. Each 1% of volume changes a by 0.34% and c by 0.32%.", "The r²SCAN+rVV10 gap changes by +23 meV when squeezed and by −22 meV when stretched, so dE/d ln V is −2.25 eV and dE/dP is 47.0 meV per GPa.", "The gap stays direct, so the least direct gap has nearly the same slope.", "Spin–orbit coupling closes the gap in r²SCAN+rVV10, so these values, which leave it out, may be far off."]}, "run_times": {"this_property": ["r²SCAN+rVV10 relaxation in a fixed cell, 5 runs (8 atoms, 147 k-points): from 6 s (1 step) to 14 s (3 steps) on 16 vCPUs, summing to 46 s.", "r²SCAN+rVV10 single point with band energies, 3 runs (8 atoms, 5×5×5 k-mesh, bands at 61 k-points): 27 to 28 s each on 4 vCPUs (AMD EPYC), summing to 82 s.", "Together these used 18 vCPU-minutes."]}}